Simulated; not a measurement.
{"formula": "Tl4CdU3O12", "space_group": "Im-3m", "property": "effective masses", "method": {"name": "r²SCAN without spin–orbit coupling or phonons, as the bare bands' conductivity masses, averaged over each edge's carriers at 300 K", "program": "The DFT code and BoltzTraP2 26.3.1"}, "notes": ["The distance to the next band is the least at one k-point, among the states within 0.1 eV of the edge.", "Spin–orbit coupling splits a degenerate valence top, and in our tests on nine cubic crystals made the holes' density-of-states mass 1.8 times lighter.", "The calculated cell is nearly 4 copies of a smaller one. That folds the bands, so the next band can be the same one, brought from another wavevector.", "In reality an actinide's 5f bands are much changed by spin–orbit coupling and by correlation, which are left out, so the figures for any edge that is made of them are only a rough guide.", "The remaining notes are on the crystal's structure and ground state.", "Where empty 5f levels set the gap, that in r²SCAN can be far narrower than a hybrid functional's, and we haven't tested it against measurement.", "With spin–orbit coupling a gap in r²SCAN is usually too narrow, so it needn't be nearer the real one than the gap without."], "caution": "Some of these results are doubtful; see the notes after them.", "values": {"electron_mass_mₑ": 6.0, "electron_density_of_states_mass_mₑ": 6.6, "effective_density_of_conduction_states_at_300_K_per_cm3": 4.2e+20, "distance_to_the_next_conduction_band_eV": 0.0, "hole_mass_mₑ": 0.96, "hole_density_of_states_mass_mₑ": 2.2, "effective_density_of_valence_states_at_300_K_per_cm3": 8.1e+19, "distance_to_the_next_valence_band_eV": 0.0}, "structure": {"cell": {"a": 8.638}, "sites": [["Tl", "8c", 0.25, 0.25, 0.25], ["Cd", "2a", 0, 0, 0], ["U", "6b", 0, 0.5, 0.5], ["O", "12d", 0.25, 0, 0.5], ["O", "12e", 0.2733, 0, 0]], "relaxed_in": "r²SCAN", "starting_structure": "a calculated one from the Alexandria database"}, "ground_state": {"method": "r²SCAN", "program": "dft", "energy_above_hull_meV_per_atom": 0, "magnetic_order": "none"}, "notes_on_the_results": {"notes": ["Two bands meet at the conduction bottom, to within 5 meV.", "Three bands meet at the valence top, to within 5 meV."], "on_the_method": {"known_error": "We have no test on bands as narrow as its electrons', whose masses depend strongly on the functional, and whose real carriers often hop as small polarons."}}, "run_times": {"this_property": ["r²SCAN single point with band energies (20 atoms, 3×3×3 k-mesh, bands at 16 k-points): 23 s on 4 vCPUs (Intel Xeon).", "r²SCAN single point with band energies, 5 runs (20 atoms, 3×3×3 k-mesh): from 10 s (bands at 69 k-points) to 36 s (bands at 320 k-points) on 16 vCPUs, summing to 1.8 min.", "BoltzTraP2, band interpolation and Boltzmann transport (20 atoms, 9 bands, 200 irreducible k-points): 9 s on 4 vCPUs (Intel Xeon).", "Together these used 30 vCPU-minutes."]}}